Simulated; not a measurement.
{"formula": "Sr8RhAu2", "space_group": "C2/m", "property": "Mössbauer parameters", "of": {"nucleus": "197Au"}, "method": {"name": "r²SCAN", "program": "dft", "known_error": "Those of linear gold(I) were 11 to 38% too small, and those of square-planar gold(III) up to 1.9 mm/s off, most of all where the measured one is near zero."}, "notes": ["Spin–orbit coupling is left out, which can move the gradients at and beside Au. In our tests it moved some heavy elements' by next to nothing, and Bi's in Bi₂Se₃ by over half.", "The line was fitted to shifts from −1.47 to +2.45 mm/s, so one outside that range may be further off."], "structure": {"cell": {"a": 13.391, "b": 9.652, "c": 7.371, "beta": 107.78}, "sites": [["Sr", "4i", 0.133, 0, 0.7536], ["Sr", "4i", 0.4212, 0, 0.2295], ["Sr", "8j", 0.143, 0.2021, 0.2492], ["Rh", "2a", 0, 0, 0], ["Au", "4i", 0.3171, 0, 0.5604]], "relaxed_in": "r²SCAN", "starting_structure": "a calculated one from the Alexandria database"}, "values": {"sites": {"Au": {"isomer_shift_mm_per_s": null, "quadrupole_splitting_mm_per_s": -1.28, "Vzz_1e21_V_per_m2": -12.0, "asymmetry": 0.24, "Vzz_axis": "at 69° to its shortest bond (to Sr)"}}}, "ground_state": {"method": "r²SCAN", "program": "dft", "energy_above_hull_meV_per_atom": 9, "magnetic_order": "none"}, "notes_on_the_results": {"notes": ["The parameters are for atoms at rest. Velocities are for the γ ray of 77.3 keV. The splitting has the sign of eQVzz, for the ground level's tabulated quadrupole moment Q of +547 mb (Stone, IAEA, INDC(NDS)-0833, 2021).", "At Au the isomer shift comes out as +7.51 mm/s.", "By Löwdin's projections in the DFT code, Au's d orbitals hold 9.69 electrons, and dxy + dx²−y² − (dxz + dyz)/2 − dz² is −0.01, with z along the axis of Vzz. These counts move charge from anions to cations, so they compare only between sites with like neighbours, and to about 0.03 electron. A positive imbalance makes Vzz more positive, but uneven p orbitals, which aren't counted, often outweigh it.", "The isomer shift is against a source in Pt, from the density at the nucleus by a straight line that is fitted to the measured shifts of 12 sites. It misses those by nearly a fifth of their range, so the shift isn't given as a value."]}, "run_times": {"this_property": ["r²SCAN single point with electric field gradients (11 atoms, 441 k-points): 3.1 min on 4 vCPUs (Intel Xeon).", "r²SCAN single point with electric field gradients on a coarser k-mesh as a check (11 atoms, 196 k-points): 40 s on 4 vCPUs (Intel Xeon).", "r²SCAN single point (11 atoms, 196 k-points): 27 s on 16 vCPUs (Intel Xeon).", "Together these used 22 vCPU-minutes."]}}